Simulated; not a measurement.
{"formula": "TlCe2CuS4", "space_group": "Cmcm", "property": "band gap", "method": {"name": "HSE06, without phonons or spin–orbit coupling", "program": "dft", "known_error": "We have no test on such magnets, and in our tests on 44 magnetic insulators of 3d metals HSE06 missed the measured gap by 0.7 eV on average."}, "notes": ["Whether the gap is direct is judged in the zone of the magnetic cell, which is twice as large as the crystal's primitive cell and folds its bands.", "Spin–orbit coupling, which is left out, splits a partly filled f shell, and may change this gap markedly.", "The remaining notes are on the crystal's structure and ground state.", "r²SCAN leaves the 4f electron of trivalent Ce at the Fermi level, which can make an insulator a metal. A partly filled 4f shell has several states in r²SCAN, and a calculation can end in one that is up to 0.1 eV per atom above the lowest.", "r²SCAN can choose the wrong magnetic order, or give one to a crystal that really has none."], "caution": "The crystal's structure or ground state is in some doubt; see the notes after the results.", "values": {"band_gap_eV": 1.86, "gap_type": "indirect", "least_direct_gap_eV": 2.11, "band_gap_with_spin_orbit_eV": null}, "structure": {"cell": {"a": 4.108, "b": 14.073, "c": 14.039}, "sites": [["Tl", "4c", 0, 0.1039, 0.25], ["Ce", "8f", 0, 0.3657, 0.0607], ["Cu", "4c", 0, 0.8342, 0.25], ["S", "4a", 0, 0, 0], ["S", "4c", 0, 0.4245, 0.25], ["S", "8f", 0, 0.2612, 0.615]], "relaxed_in": "r²SCAN", "starting_structure": "a calculated one from the Alexandria database"}, "ground_state": {"method": "r²SCAN", "program": "dft", "energy_above_hull_meV_per_atom": 1, "band_gap_eV": 0.4, "band_gap_with_spin_orbit_eV": 0.36, "magnetic_order": "antiferromagnetic", "kind_of_order_is_decided_in_this_method": false}, "notes_on_the_results": {"notes": ["HSE06 with spin–orbit coupling isn't set up here for magnets. The change that the coupling makes in r²SCAN would leave a gap of 1.82 eV, but what it does to this partly filled shell there needn't hold in HSE06.", "The remaining notes are on the crystal's structure and ground state.", "The magnetic order is undecided, since the lowest states are too close to rank with confidence.", "The gap depends on the order: in r²SCAN and on the same k-points, another state, with a net moment of 2.0 μB per formula unit, has a gap that is 0.13 eV narrower.", "The ground state's band edges weren't searched for again with spin–orbit coupling, so its gap with that may be too wide."]}, "run_times": {"this_property": ["HSE06 single point with band energies (32 atoms, 12 k-points, bands at 7 k-points, spin-polarised): 34 min on 32 vCPUs (Intel Xeon)."]}}